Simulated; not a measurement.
{"formula": "Co2MnAl", "space_group": "Fm-3m", "property": "core-level shift in X-ray photoemission", "of": {"line": "Al 2p", "reference": "aluminium, in space group 225"}, "method": {"name": "r²SCAN without spin–orbit coupling, with a core electron lifted to the Fermi level on one atom in a supercell of 32 atoms, and the valence electrons relaxed (ΔSCF). Our own script subtracts the reference crystal's result", "program": "VASP 6.6.1", "known_error": "Our only tests on magnets were ten lines of Fe, Co, Ni, NiO, Co₃Sn₂S₂, CuBi₂O₄ and VN (to which r²SCAN gives moments), of which divalent Cu's lay 1.5 eV below the measured one, and the others from 0.7 below to 0.4 above, while in ionic oxides without moments most lines were about 1 eV too high."}, "notes": ["A positive shift is a higher binding energy than the reference's. The initial-state part is from the level's depth in the ground state, and the screening part is positive where the hole is screened less well than in the reference. Satellites, vibrations and surfaces are left out.", "The level's depth is from the crystal's own cell, and the screening part from two runs of the supercell with the same settings, with the hole and without. There the hole's atom is a species of its own, and the others may have softer PAW files.", "The reference was calculated at its measured structure.", "The remaining notes are on the crystal's structure and ground state.", "r²SCAN puts the magnetic metals Cr, Fe and Co too low in energy beside many of their compounds, so one that has been made can seem unstable, most of all where that element is among its competing phases.", "r²SCAN can give a metal moments that are too large, or that the real one lacks, and can choose the wrong order."], "values": {"binding_energy_from_the_fermi_level_eV": 71.25, "binding_energy_shift_eV": -1.45, "initial_state_part_eV": -1.92, "screening_part_eV": 0.47, "counted_from": "the Fermi level", "reference_counted_from": "the Fermi level"}, "structure": {"cell": {"a": 5.661}, "sites": [["Co", "8c", 0.25, 0.25, 0.25], ["Mn", "4a", 0, 0, 0], ["Al", "4b", 0.5, 0.5, 0.5]], "relaxed_in": "r²SCAN", "starting_structure": "a calculated one from the Materials Project"}, "ground_state": {"method": "r²SCAN", "program": "our DFT code", "energy_above_hull_meV_per_atom": 7, "magnetic_order": "ferromagnetic"}, "notes_on_the_results": {"notes": ["The spins were started in the crystal's ferromagnetic order. The reference, aluminium, is calculated with no moments allowed, so any shift includes what the moments themselves do."]}, "run_times": {"this_property": ["VASP, r²SCAN ground state with its core levels, 2 runs: 12 s (1 atom, 23×23×23 k-mesh) and 1.7 min (4 atoms, 17×17×17 k-mesh, spin-polarised) on 16 vCPUs (AMD EPYC).", "VASP, r²SCAN ΔSCF core-level binding energy from a ground state and a core-hole run, 2 runs (4×4×4 k-mesh): 77 s (27 atoms) and 5.2 min (32 atoms, spin-polarised) on 16 vCPUs (AMD EPYC).", "Together these used 2.2 vCPU-hours.", "Its runs, timed or not, include those on its reference."]}}